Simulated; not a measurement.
{"formula": "KMgF3", "space_group": "Pm-3m", "property": "point defect", "of": {"defect": "Cu on Mg's site"}, "method": {"name": "r²SCAN supercell at one k-point, searched from several starting structures in PBEsol, corrected for its size, and set against HSE06's band edges", "program": "VASP 6.6.1, with our DFT code for the band edges and the permittivity, and pydefect 0.10.1 for the correction", "known_error": "Twenty-nine levels of Ti to Cu, nearly all in tetrahedral semiconductors, were 0.2 eV from measured ones on average, but both in gaps of over 3.5 eV were 0.8 too high; formation energies were 0.5 eV off for Schottky and Frenkel pairs, nearly all in halides, and a like calculation of neutral oxygen vacancies was 0.8 eV off."}, "notes": ["Each charge's spin was chosen at a k-point that splits degenerate levels, and in PBEsol unless another came close there, so a higher one may be the true one. Only the nearest neighbours are listed, so longer bonds may be left out.", "The remaining notes are on the crystal's structure and ground state.", "The gap of a halide in r²SCAN is typically 25 to 35% too narrow, by our tests."], "caution": "Some of these results are doubtful; see the notes after them.", "structure": {"cell": {"a": 3.981}, "sites": [["K", "1a", 0, 0, 0], ["Mg", "1b", 0.5, 0.5, 0.5], ["F", "3c", 0, 0.5, 0.5]], "relaxed_in": "r²SCAN", "starting_structure": "a measured one from the Crystallography Open Database"}, "values": {"stable_charges": null, "transition_levels": null, "formation_energy_with_fermi_level_at_valence_band_top_eV": null, "formation_energy_with_fermi_level_in_mid_gap_eV": null}, "ground_state": {"method": "r²SCAN", "program": "our DFT code", "energy_above_hull_meV_per_atom": 0, "magnetic_order": "none"}, "notes_on_the_results": {"notes": ["Charges from +1 to −3 were calculated, in a supercell of 60 atoms whose images lie 9.8 Å apart. There, at one mean-value k-point, away from Γ, VASP relaxed 16 defect structures with PBEsol, and then, with r²SCAN, the best at each charge that the defect held. A relaxation stops, often at its first step in the second functional, once it is predicted to gain under 4 meV more in the first or 8 meV in the second, and that gain is counted. One that runs out of steps may have up to 50 meV left. The size correction (after Kumagai and Oba) uses a static permittivity of 6.2.", "The band edges are HSE06's, by our DFT code, 9.6 eV apart. Aligned by the mean electrostatic potential, HSE06's valence-band top lies 1.09 eV below r²SCAN's, and its conduction-band bottom 0.22 eV above r²SCAN's, whose gap is 8.30 eV with the supercell's settings. Unless it is said below, a deep level stays put while those edges move, so its depth changes by that edge's shift.", "The defect's levels aren't settled, since at a charge of +1 a run didn't finish or didn't settle.", "The study goes on without counting those runs of the defect, so none of the numbers below is settled. As the Fermi level rises through the gap, the defect's charge goes from +1 to 0, then −1. (+1/0) lies 2.62 eV above the valence-band top and 6.99 eV below the conduction-band bottom. (0/−1) lies 6.21 eV above the valence-band top and 3.40 eV below the conduction-band bottom.", "At a charge of −1, it has 6 F at 2.15 Å, where Mg had 6 F at 1.99 Å. At a charge of 0, with one unpaired electron and 82% of the atoms' spin on one Cu, it has 6 F at 1.94 to 2.06 Å, where Mg had 6 F at 1.99 Å. At a charge of +1, with two unpaired electrons and 59% of the atoms' spin on one Cu, it has 6 F at 1.91 Å, where Mg had 6 F at 1.99 Å.", "Formation energy, not settled: 0.40 eV with the Fermi level in mid-gap (−2.22 eV at the valence-band top and −3.00 eV at the conduction-band bottom), under the conditions of growth that favour the defect most, with chemical potentials, counted from the elements at 0 K, of 0.00 eV for Cu and −5.94 eV for Mg, in equilibrium with solid KCuF₃ from the Materials Project. Where the energy is below zero, the defect would form until it had moved the Fermi level.", "At a charge of −1 the defect can capture a hole from the valence-band top, which frees 6.21 eV. Its luminescence isn't settled, since its levels aren't, so these numbers are only for information. The atoms then move, by 2.8 amu^½ Å in mass-weighted distance, and give 1.79 eV to phonons, so the emission peaks at 4.42 eV. Of that relaxation, 0.72 eV is the correction for the cell's size, mostly for the ions' polarisation beyond it. The motion and its forces are only those within the cell. By the forces that set off that motion, the phonons' mean energy is 51 meV, and so the Huang–Rhys factor is 35. That makes the band 0.71 eV wide at half its height in the cold, and 0.82 eV at 300 K. The two states' parabolas cross 2.7 eV up, which is the classical barrier to capture without light. Any error in HSE06's gap passes into these energies.", "At a charge of +1 at least one starting structure didn't settle, or rearranged the whole cell, and is left out. Where Cu has a partly filled d or f shell, its levels are less sure, since r²SCAN misplaces such a shell."]}, "run_times": {"this_property": ["Our DFT code, r²SCAN single point (5 atoms, 128 k-points): 5 s on 4 vCPUs (AMD EPYC).", "Our DFT code, HSE06 single point with band energies (5 atoms, 5×5×5 k-mesh, bands at 1 k-point): 14 s on 16 vCPUs (AMD EPYC).", "Our DFT code, r²SCAN single point with band energies (5 atoms, 250 k-points, bands at 4 k-points): 5 s on 4 vCPUs (AMD EPYC).", "Our DFT code, r²SCAN DFPT Γ-point phonons, permittivity and Born charges with their ground state (5 atoms, 128 k-points, further k-points of its own for the field's response): 13 s on 4 vCPUs (AMD EPYC).", "pydefect, finite-size charge corrections, 17 runs: 2 to 3 s each on 4 vCPUs (AMD EPYC), summing to 41 s.", "Its runs, timed or not, include those on the perfect crystal, and any on an element, but not those behind its hull of competing phases."]}}